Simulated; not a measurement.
{"material": "amorphous SiO₂/largely crystalline HfO₂ with an oxide layer of 50% Pa and 50% Ti, at 3.6×10¹⁴ cations/cm²", "family": "thinner and thicker dipole layers between amorphous silica and largely crystalline hafnia", "design": {"dopant": "Pa", "codopant": "Ti", "share": 50, "cations": 4}, "added_cations_1e14_per_cm2": {"Pa": 1.81, "Ti": 1.81}, "method": "Learned potentials made this structure. NEP89 quenched the two films, and PET-MAD relaxed them, and then, with every mass set to 25 u, melted the middle of the stack at 5000 K, held it at 3200 K for 4.5 ps, cooled it to 1400 K in 9 ps and then to 100 K, and relaxed it. r²SCAN at 500 eV (PAW, Γ point, dipole correction) then relaxed it for up to 12 steps, towards 0.12 eV/Å. Atoms tagged 0 stayed where the potentials put them, and those tagged 2 moved as one body. The undoped stacks' and crystalline oxides' values were calculated beforehand in the DFT code, with the same PAW files. A threshold shift is the vacuum step of a blank, which is the same stack with a layer of HfO₂, less this stack's. The blank's layer has as many cations as this one. What HSE06 adds to the blank is taken from a blank with eight. No cell was tested for whether bonds still join the silica to the hafnia.", "check_against_measurements": "At this dose the method failed its check. With La, Al and Y, mean shifts from the blank were 0.165 V off, where predicting no shift gives 0.166, though the three came out in the measured order. From the stack with no layer, which wasn't the check's zero, they were 0.05 V off. The measured values were interpolated or scaled from other doses, and the other elements and quantities are unchecked at this one. No measured shift was compared for Pa. Measured with Ti alone, in other stacks: about +0.25 V for 1 nm of its oxide (Maeng et al., Applied Physics Letters 96, 082905, 2010).", "limits": "There is no silicon channel, gate metal or fixed charge, and the layer was put at the interface by hand. The potentials have no explicit long-range electrostatics. PET-MAD's energies favour large dipoles more than r²SCAN's do, so it probably exaggerates differences between layers. The slab's free faces can set its gap. The melt's height is fixed by an assumed volume for each oxide, which the added thickness mostly repeats.", "note": "This is one small glass. Its step scatters from glass to glass by 0.6 to 1.2 V, depending on the layer, so only the mean of many is a prediction. A state's shares are as the DFT code divides it among the atoms, and another division would give other shares.", "zero_of_the_shifts": "The blank only adds HfO₂ to HfO₂, which should shift nothing, yet its vacuum step lies 0.21 ± 0.05 V from that of the stack with no layer, for an unknown cause. So the zero of these shifts is unsure by about that much, and those from the blank were mostly more negative than the measured ones. This layer's mean shift is negative from the blank and positive from the stack with no layer, so the calculation doesn't show which way it moves a threshold.", "threshold_shift_of_all_cells_V": {"mean": -0.113, "standard_error": 0.058, "cells": 128, "mean_from_the_stack_with_no_layer": 0.1}, "r2SCAN": {"vacuum_step_hafnia_less_silica_eV": -1.634, "slab_gap_eV": 3.12, "highest_filled_state_shares": {"O": 0.95, "Si": 0.0, "Hf": 0.05, "Ti": 0.0, "Pa": 0.0}, "lowest_empty_state_shares": {"O": 0.12, "Si": 0.0, "Hf": 0.0, "Ti": 0.03, "Pa": 0.84}, "threshold_shift_V": -0.613, "largest_force_left_eV_per_angstrom": 0.062, "dopants": {"Pa": {"effective_coordination_number": 5.4, "oxygen_bond_angstrom": 2.179, "share_of_its_oxygens_on_Si": 0.45, "share_of_its_oxygens_on_Hf": 0.55}, "Ti": {"effective_coordination_number": 4.55, "oxygen_bond_angstrom": 1.896, "share_of_its_oxygens_on_Si": 0.11, "share_of_its_oxygens_on_Hf": 0.78}}, "Si_O_Si_bridges": 42, "oxygens_on_one_Si": 12, "O_O_bonds": 0}, "structure_from_the_learned_potentials": {"cell_angstrom": [10.5, 10.5, 28.0], "elements": "O O O O Si Si O Si Si Si Si O O Si O O O O Si O O O Si O O O Si Si O Si Si Si Si O O O O Si O O O Si O Si O O O O Si O O O O O O Si Si O Si O O O O O Si O O O O Si O O Hf O O O O O O O O O O O O O O Hf O Hf O Hf O O Hf O O O O O Hf Hf O Hf O O O O O Hf O Hf Hf Hf O Hf O Hf O Hf O O O O O O Hf Hf Hf O Hf O O O Hf Hf Hf O O O O Hf Hf O O Ti O O O O Ti O Pa O O O Pa", "tags": "1110011010111111010010010010010001010111011110111000001101001110101001011121111211222112221122121211212122222221122212121212111222121121211211121111111111111", "positions_angstrom": [[1.98, 0.743, 9.737], [5.778, 9.32, 15.065], [4.228, 3.842, 12.008], [1.158, 9.436, 7.311], [10.282, 9.322, 8.118], [8.594, 6.859, 13.186], [7.987, 9.48, 16.336], [3.871, 9.848, 6.626], [4.196, 10.446, 12.055], [7.702, 5.45, 6.577], [3.508, 0.355, 9.396], [7.895, 8.115, 13.917], [1.997, 3.32, 10.71], [2.912, 2.9, 12.005], [5.63, 0.184, 12.68], [7.855, 5.44, 13.359], [6.388, 6.367, 6.378], [3.55, 9.14, 12.755], [8.786, 3.986, 8.97], [4.925, 8.612, 6.456], [10.332, 4.393, 9.246], [4.45, 1.598, 8.947], [5.206, 7.167, 7.139], [3.429, 10.003, 16.474], [5.641, 7.363, 8.704], [8.546, 9.056, 5.538], [7.399, 9.379, 14.822], [4.771, 2.083, 7.434], [7.656, 3.997, 5.843], [1.264, 4.57, 9.963], [1.164, 9.407, 5.7], [3.706, 4.853, 8.034], [9.131, 0.048, 5.941], [4.719, 5.058, 9.302], [3.899, 6.18, 7.098], [8.213, 3.477, 10.405], [9.299, 10.493, 7.57], [8.877, 2.188, 11.18], [0.677, 0.234, 12.016], [7.705, 1.097, 11.438], [9.624, 7.906, 7.657], [3.08, 7.686, 12.176], [0.811, 10.42, 14.863], [0.283, 6.78, 12.1], [9.994, 1.579, 10.174], [0.422, 7.996, 5.292], [4.316, 10.039, 10.512], [5.983, 6.184, 11.316], [5.055, 6.505, 10.016], [3.931, 3.467, 7.202], [6.352, 2.299, 7.302], [4.395, 0.877, 6.391], [0.125, 0.099, 5.234], [2.744, 9.601, 5.441], [0.91, 5.578, 11.224], [4.921, 10.386, 15.92], [9.46, 7.758, 6.022], [3.736, 7.227, 10.741], [7.792, 2.586, 6.648], [8.871, 6.288, 5.801], [10.177, 6.629, 13.751], [9.512, 2.492, 12.661], [3.404, 6.542, 13.296], [8.246, 1.367, 5.658], [0.558, 0.372, 10.433], [8.867, 2.793, 7.859], [1.971, 2.886, 13.311], [2.251, 5.004, 8.733], [7.91, 5.144, 8.183], [6.935, 1.068, 12.857], [3.472, 9.816, 8.214], [0.017, 9.512, 9.697], [0.627, 1.459, 13.597], [10.282, 8.268, 17.243], [1.544, 9.475, 22.763], [3.079, 2.454, 19.206], [2.341, 2.123, 16.104], [4.752, 2.534, 17.442], [4.181, 7.041, 16.72], [6.787, 5.977, 22.766], [4.104, 4.288, 14.638], [6.731, 2.618, 13.345], [1.859, 7.725, 20.946], [9.602, 9.48, 22.713], [9.598, 5.984, 22.721], [7.583, 1.882, 16.142], [8.552, 2.347, 18.994], [5.639, 0.727, 22.334], [4.389, 4.234, 20.753], [8.231, 5.98, 21.244], [1.725, 0.263, 18.194], [4.518, 7.572, 18.601], [4.389, 0.727, 20.748], [7.115, 4.229, 20.95], [3.123, 6.107, 15.334], [7.114, 0.728, 20.95], [3.623, 9.316, 19.097], [4.345, 5.987, 22.711], [9.232, 7.152, 11.683], [0.396, 5.519, 17.719], [5.643, 4.229, 22.338], [3.751, 0.714, 18.386], [7.113, 7.729, 20.952], [1.037, 3.636, 16.456], [1.862, 0.727, 20.946], [9.641, 0.728, 20.76], [9.601, 2.478, 22.715], [6.788, 9.479, 22.766], [1.86, 4.231, 20.94], [2.977, 9.476, 21.23], [4.346, 9.48, 22.703], [0.137, 1.224, 18.953], [1.288, 9.585, 16.487], [0.396, 0.727, 22.341], [9.64, 4.231, 20.761], [5.639, 7.728, 22.338], [10.348, 2.57, 15.112], [0.397, 4.228, 22.342], [1.71, 7.669, 15.732], [0.394, 7.726, 22.344], [4.77, 1.27, 15.084], [1.543, 5.973, 22.764], [8.151, 9.622, 19.088], [1.544, 2.48, 22.757], [1.252, 5.197, 15.209], [0.559, 3.055, 18.4], [4.121, 4.218, 18.569], [2.98, 5.978, 21.233], [8.229, 9.479, 21.242], [4.346, 2.479, 22.702], [9.414, 4.358, 18.583], [6.788, 2.478, 22.762], [5.597, 6.497, 14.736], [9.259, 4.197, 16.566], [8.231, 2.478, 21.24], [8.402, 7.877, 18.106], [2.978, 2.48, 21.228], [3.007, 4.469, 16.884], [8.443, 6.042, 19.098], [9.642, 7.725, 20.76], [6.406, 7.681, 17.906], [10.458, 6.576, 16.071], [7.796, 0.633, 17.621], [4.388, 7.727, 20.75], [1.456, 7.867, 12.096], [3.98, 2.784, 15.798], [8.268, 6.679, 16.358], [6.65, 4.449, 15.614], [3.313, 6.024, 19.156], [7.806, 0.224, 13.968], [6.341, 6.146, 16.438], [3.394, 1.34, 12.023], [5.521, 5.069, 13.146], [5.648, 0.137, 17.419], [9.826, 0.514, 17.385], [5.71, 5.213, 17.948], [8.255, 3.337, 14.85]]}, "structure_after_r2SCAN": {"cell_angstrom": [10.5, 10.5, 28.0], "elements": "O O O O Si Si O Si Si Si Si O O Si O O O O Si O O O Si O O O Si Si O Si Si Si Si O O O O Si O O O Si O Si O O O O Si O O O O O O Si Si O Si O O O O O Si O O O O Si O O Hf O O O O O O O O O O O O O O Hf O Hf O Hf O O Hf O O O O O Hf Hf O Hf O O O O O Hf O Hf Hf Hf O Hf O Hf O Hf O O O O O O Hf Hf Hf O Hf O O O Hf Hf Hf O O O O Hf Hf O O Ti O O O O Ti O Pa O O O Pa", "tags": "1110011010111111010010010010010001010111011110111000001101001110101001011121111211222112221122121211212122222221122212121212111222121121211211121111111111111", "positions_angstrom": [[2.048, 0.673, 9.814], [6.077, 9.303, 15.068], [4.351, 3.837, 11.937], [1.158, 9.436, 7.311], [10.282, 9.322, 8.118], [8.782, 6.914, 13.147], [8.328, 9.579, 16.276], [3.871, 9.848, 6.626], [4.349, 10.457, 12.033], [7.702, 5.45, 6.577], [3.564, 0.329, 9.409], [8.164, 8.208, 13.873], [2.075, 3.282, 10.654], [3.028, 2.903, 11.933], [5.766, 0.247, 12.68], [7.974, 5.533, 13.272], [6.388, 6.367, 6.378], [3.736, 9.137, 12.74], [8.786, 3.986, 8.97], [4.925, 8.612, 6.456], [10.34, 4.386, 9.266], [4.45, 1.598, 8.947], [5.206, 7.167, 7.139], [3.76, 10.035, 16.466], [5.641, 7.363, 8.704], [8.546, 9.056, 5.538], [7.68, 9.456, 14.793], [4.771, 2.083, 7.434], [7.656, 3.997, 5.843], [1.292, 4.535, 9.953], [1.164, 9.407, 5.7], [3.706, 4.853, 8.034], [9.131, 0.048, 5.941], [4.737, 5.046, 9.286], [3.899, 6.18, 7.098], [8.256, 3.479, 10.421], [9.299, 10.493, 7.57], [8.989, 2.211, 11.177], [0.685, 0.198, 12.031], [7.823, 1.122, 11.44], [9.624, 7.906, 7.657], [3.253, 7.684, 12.169], [1.124, 10.452, 14.842], [0.457, 6.768, 12.092], [10.096, 1.6, 10.17], [0.422, 7.996, 5.292], [4.458, 10.052, 10.492], [6.031, 6.174, 11.278], [5.085, 6.492, 9.987], [3.931, 3.467, 7.202], [6.352, 2.299, 7.302], [4.395, 0.877, 6.391], [0.125, 0.099, 5.234], [2.744, 9.601, 5.441], [1.02, 5.538, 11.232], [5.246, 10.394, 15.919], [9.46, 7.758, 6.022], [3.796, 7.253, 10.69], [7.792, 2.586, 6.648], [8.871, 6.288, 5.801], [10.344, 6.579, 13.728], [9.652, 2.536, 12.649], [3.67, 6.53, 13.236], [8.246, 1.367, 5.658], [0.599, 0.341, 10.445], [8.867, 2.793, 7.859], [2.084, 2.925, 13.239], [2.251, 5.004, 8.733], [7.91, 5.144, 8.183], [7.06, 1.148, 12.862], [3.472, 9.816, 8.214], [0.024, 9.509, 9.698], [0.807, 1.457, 13.566], [10.595, 8.29, 17.19], [1.988, 9.539, 22.735], [3.46, 2.52, 19.178], [2.663, 2.174, 15.973], [5.086, 2.57, 17.394], [4.49, 7.121, 16.737], [7.231, 6.041, 22.738], [4.373, 4.256, 14.552], [6.894, 2.713, 13.338], [2.303, 7.788, 20.918], [10.046, 9.544, 22.685], [10.042, 6.048, 22.692], [7.952, 2.002, 16.184], [8.982, 2.406, 18.963], [6.083, 0.791, 22.306], [4.833, 4.298, 20.725], [8.675, 6.044, 21.216], [2.106, 0.335, 18.144], [4.862, 7.671, 18.584], [4.833, 0.791, 20.72], [7.558, 4.293, 20.922], [3.471, 6.187, 15.312], [7.558, 0.792, 20.922], [3.963, 9.392, 19.096], [4.789, 6.051, 22.683], [9.434, 7.217, 11.663], [0.792, 5.58, 17.672], [6.087, 4.292, 22.309], [4.126, 0.779, 18.37], [7.557, 7.793, 20.924], [1.379, 3.686, 16.344], [2.306, 0.791, 20.918], [10.085, 0.792, 20.732], [10.045, 2.542, 22.686], [7.232, 9.543, 22.738], [2.303, 4.295, 20.912], [3.421, 9.54, 21.202], [4.79, 9.544, 22.675], [0.533, 1.291, 18.902], [1.586, 9.623, 16.471], [0.84, 0.79, 22.313], [10.084, 4.295, 20.733], [6.082, 7.792, 22.31], [10.575, 2.568, 15.106], [0.841, 4.291, 22.313], [2.033, 7.709, 15.68], [0.838, 7.79, 22.316], [5.122, 1.271, 15.076], [1.987, 6.037, 22.736], [8.539, 9.669, 19.054], [1.988, 2.544, 22.729], [1.584, 5.256, 15.129], [0.95, 3.103, 18.288], [4.467, 4.273, 18.505], [3.423, 6.042, 21.204], [8.673, 9.543, 21.214], [4.79, 2.543, 22.674], [9.836, 4.43, 18.53], [7.232, 2.542, 22.733], [5.723, 6.45, 14.738], [9.645, 4.358, 16.478], [8.675, 2.542, 21.212], [8.734, 7.912, 18.074], [3.422, 2.544, 21.2], [3.353, 4.528, 16.831], [8.849, 6.098, 19.064], [10.085, 7.789, 20.732], [6.743, 7.723, 17.896], [10.768, 6.597, 16.017], [8.175, 0.675, 17.594], [4.832, 7.791, 20.722], [1.629, 7.846, 12.135], [4.321, 2.798, 15.738], [8.554, 6.765, 16.302], [7.006, 4.519, 15.534], [3.724, 6.083, 19.132], [7.982, 0.337, 13.962], [6.625, 6.221, 16.389], [3.494, 1.328, 12.02], [5.719, 5.014, 13.064], [6.001, 0.163, 17.4], [10.217, 0.522, 17.361], [6.075, 5.22, 17.851], [8.56, 3.408, 14.828]]}, "run_times": ["melt and quench of 2 cells with the learned potential PET-MAD, 64 runs (157 atoms): 2,881 to 5,072 s each on 4 vCPUs (AMD EPYC, Intel Xeon).", "r²SCAN relaxation, 128 runs (157 atoms): 194 to 1,286 s each on 16 vCPUs (AMD EPYC, Intel Xeon).", "HSE06 single point, 4 runs (157 atoms): 409 to 692 s each on 16 vCPUs (AMD EPYC)."]}